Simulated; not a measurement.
{"formula": "BaGa3Sn", "space_group": "I4mm", "property": "Bader charges", "method": {"name": "r²SCAN, with Bader's analysis of the density", "program": "our DFT code", "known_error": "In our tests on over 100 crystals, our DFT code's and VASP's mean charges of an element differed by 0.01 e in the median, and by about 0.3 e at most, in perchlorates, where our DFT code's match a calculation with all the electrons."}, "notes": ["Sites are numbered by element in the order of the structure's list, and are given only where an element's atoms differ by 0.05 e or more.", "A Bader charge is not an oxidation state: in a salt it's usually smaller, and in an alloy it also counts how the atoms share the space.", "Our own script averages the atoms' charges, and gives any maximum of the density on a bond between two like atoms of a non-metal or metalloid to those atoms.", "Electrons between the atoms, as in an electride, count as an atom's unless the density has a maximum there.", "The values leave out spin–orbit coupling.", "The remaining notes are on the crystal's structure and ground state.", "r²SCAN puts grey tin, the reference for Sn, about 0.1 eV per atom too far below white tin, the metal (against the real difference in Mehl et al., arXiv:2010.07168). So a metal's formation energy can be about 0.1 eV too high for each Sn atom, as our fit to measured intermetallics also finds, with a wide scatter. That changes its energy above the hull only where elemental Sn is a competing phase."], "values": {"mean_charges_e": {"Ba": 1.27, "Ga": -0.25, "Sn": -0.53}, "charges_of_unlike_sites_e": {"Ga1": -0.29, "Ga2": -0.22}, "mean_basin_volumes_Å3": {"Ba": 27.4, "Ga": 22.3, "Sn": 30.4}}, "structure": {"cell": {"a": 4.837, "c": 10.661}, "sites": [["Ba", "2a", 0, 0, 0], ["Ga", "2a", 0, 0, 0.3638], ["Ga", "4b", 0, 0.5, 0.2594], ["Sn", "2a", 0, 0, 0.6224]], "relaxed_in": "r²SCAN", "starting_structure": "a calculated one from the Materials Project"}, "ground_state": {"method": "r²SCAN", "program": "our DFT code", "energy_above_hull_meV_per_atom": 18, "magnetic_order": "none"}, "run_times": {"this_property": ["Our DFT code, r²SCAN single point with Bader charges (5 atoms, 800 k-points): 24 s on 4 vCPUs (AMD EPYC)."]}}